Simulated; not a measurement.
{"formula": "TiTaNi", "space_group": "Fddd", "property": "magnetic ground state among collinear orders", "method": {"name": "r²SCAN", "program": "dft", "known_error": "On metals with no moment on V to Ni or in an f shell in our tests, it told rightly whether a magnet has a net moment or is an antiferromagnet in 4 of 7, gave moments to 7 of 18 that have no magnetic order, and made weak magnets' moments several times too large. Its competing phases and elements may have used any of our builds. Put on one zero, their energies agreed within 0.13 meV per atom in nine of ten, but about one magnetic run in fifty ended in another state."}, "notes": ["The moments are spins alone, and a site's is that within a sphere whose radius is about 0.4 of its atom's shortest bond.", "The values with spin–orbit coupling rest on a further run, with no atom moved and the spins started along c. All the others leave it out."], "caution": "Some of these results are doubtful; see the notes after them.", "structure": {"origin_choice": 2, "cell": {"a": 4.819, "b": 8.399, "c": 17.859}, "sites": [["Ti", "16g", 0.125, 0.125, 0.0473], ["Ta", "16f", 0.125, 0.4548, 0.125], ["Ni", "16g", 0.125, 0.125, 0.5006]], "relaxed_in": "r²SCAN", "starting_structure": "a calculated one from the Alexandria database"}, "values": {"magnetic_order": "ferromagnetic", "kind_of_order_is_decided_in_this_method": false, "net_moment_μB_per_formula_unit": 0.21, "magnetisation_T": 0.055, "site_moments_μB": {"Ti": 0.22, "Ta": -0.06, "Ni": -0.04}, "spin_polarisation_at_fermi_level_percent": -10, "with_spin_orbit": {"sizes_of_spin_moments_μB": {"Ti": 0.24}, "net_spin_moment_μB_per_formula_unit": 0.24}, "without_it_on_the_same_k_points": {"sizes_of_spin_moments_μB": {"Ti": 0.23}, "net_spin_moment_μB_per_formula_unit": 0.23}, "list_of_orders": [{"order": "parallel spins", "energy_meV_per_magnetic_atom": 0}, {"order": "no moments", "energy_meV_per_magnetic_atom": 3.4}]}, "ground_state": {"method": "r²SCAN", "program": "dft", "energy_above_hull_meV_per_atom": 16}, "notes_on_the_results": {"notes": ["By their coarse meshes of k-points, the list's energies can be several meV off.", "The polarisation is averaged over about 0.1 eV, and is negative since it favours the minority spin.", "Another structure of this formula, one from Alexandria in space group Fmmm, lies 9 meV per atom below the crystal.", "The magnetic order is undecided, since the lowest states are too close to rank with confidence. The values are for one of them. DFT often gives a metal weak moments that the real one lacks, so this one's may not be real.", "No state is clearly lower than this one, of those found from ten collinear starts. The list's distances and energies, per Ti, are from rougher runs with fewer k-points, on the structure relaxed from parallel spins. With the two compared states relaxed and with the full k-points, the best other state lies 2.5 meV per Ti higher. One rougher run, whose opposed spins are slight within the atomic spheres, ended 2.7 meV per Ti above parallel spins, and isn't counted among the other states."]}}